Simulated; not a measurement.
{"formula": "Sr2SeO5", "space_group": "I4mm", "property": "effective masses", "method": {"name": "r²SCAN without spin–orbit coupling or phonons, as the bare bands' conductivity masses, averaged over each edge's carriers at 300 K", "program": "The DFT code and BoltzTraP2 26.3.1", "known_error": "In our tests against HSE06 with spin–orbit coupling, r²SCAN's mean masses were 8% off for the electrons of 12 semiconductors and 13% off for the holes of nine, which were mostly too light."}, "notes": ["A carrier's mass is the harmonic mean over directions.", "The distance to the next band is the least at one k-point, among the states within 0.1 eV of the edge.", "The remaining notes are on the crystal's structure and ground state.", "The gap in r²SCAN is typically 20 to 30% too narrow, by our tests."], "values": {"electron_mass_mₑ": 0.63, "electron_masses_by_direction_mₑ": {"in the ab plane": 0.57, "along c": 0.82}, "electron_density_of_states_mass_mₑ": 0.62, "effective_density_of_conduction_states_at_300_K_per_cm3": 1.2e+19, "conduction_bottom_at": "Γ", "distance_to_the_next_conduction_band_eV": 2.48, "hole_mass_mₑ": 2.7, "hole_masses_by_direction_mₑ": {"in the ab plane": 2.0, "along c": 11}, "hole_density_of_states_mass_mₑ": 3.1, "effective_density_of_valence_states_at_300_K_per_cm3": 1.4e+20, "valence_top_at": "Γ", "distance_to_the_next_valence_band_eV": 0.56}, "structure": {"cell": {"a": 5.742, "c": 7.209}, "sites": [["Sr", "4b", 0, 0.5, 0], ["Se", "2a", 0, 0, 0.2314], ["O", "2a", 0, 0, 0.0017], ["O", "8c", 0.2128, 0.2128, 0.2826]], "relaxed_in": "r²SCAN", "starting_structure": "a calculated one from the Alexandria database"}, "ground_state": {"method": "r²SCAN", "program": "dft", "energy_above_hull_meV_per_atom": 89, "magnetic_order": "none"}, "run_times": {"this_property": ["r²SCAN single point with band energies, 3 runs (8 atoms, 72 k-points): from 10 s (bands at 50 k-points) to 19 s (bands at 167 k-points) on 4 vCPUs (AMD EPYC), summing to 39 s.", "r²SCAN single point with band energies, 2 runs (8 atoms, 72 k-points, bands at 320 k-points): 8 to 16 s each on 16 vCPUs (AMD EPYC).", "BoltzTraP2, band interpolation and Boltzmann transport (8 atoms, 2 bands, 243 irreducible k-points): 4 s on 4 vCPUs (AMD EPYC).", "Together these used 9.3 vCPU-minutes."]}}